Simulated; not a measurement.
{"formula": "Pd(SeO3)2", "space_group": "P2_1/c", "property": "surface energy and band edges", "of": {"face": "(0 1 1)", "termination": "O, with Se at 1.45 Å and O at 1.75 Å beneath it as cut"}, "method": {"name": "r²SCAN on a slab, with HSE06 for the band edges that are marked so", "program": "dft", "known_error": "In our tests on ten faces, ionisation energies were on average 0.4 eV off in HSE06 and 0.8 in r²SCAN, and up to 1.1 and 1.7 too low (MgO), and seven faces' affinities 0.3 and 0.4 eV off on average, and up to 0.9 and 1.2; the surface energy is untested."}, "notes": ["The band edges are the crystal's own, and leave out the face's states in the gap.", "The cut isn't flat, but goes round some atoms.", "The cut breaks 3.9 Pd–O (1.99 Å) bonds per nm², for the two new faces together.", "The slab is bare and stoichiometric. A learned potential (PET-OMat) chose its cut and starting positions, from which r²SCAN relaxed it, with its middle held. A reconstruction may have been missed.", "The remaining notes are on the crystal's structure and ground state.", "In our tests on compounds of Rh, Ir, Pd, Pt or Au with oxygen or a halogen, the gap in r²SCAN was typically 30 to 50% narrower than HSE06's, which may itself be too wide."], "caution": "Some of these results are doubtful; see the notes after them.", "structure": {"cell": {"a": 5.167, "b": 6.817, "c": 8.926, "beta": 124.27}, "sites": [["Pd", "2a", 0, 0, 0], ["Se", "4e", 0.3226, 0.1797, 0.8078], ["O", "4e", 0.1991, 0.0801, 0.2573], ["O", "4e", 0.2847, 0.7319, 0.5816], ["O", "4e", 0.3181, 0.166, 1.0007]], "relaxed_in": "r²SCAN", "starting_structure": "a guess, made by putting other elements into another crystal's structure, and relaxing or resizing it with learned potentials", "slab": {"atoms": 72, "thickness_A": 20.0, "surface_cell": {"a": 5.17, "b": 10.04, "gamma": 90.8}}}, "values": {"surface_energy_J_per_m2": 0.74, "ionisation_energy_eV": 8.57, "electron_affinity_eV": 6.91, "ionisation_energy_hse06_eV": 9.85, "electron_affinity_hse06_eV": 7.02, "gap_at_face_eV": 0.19, "filled_surface_states_above_valence_top_eV": 0.6, "empty_surface_states_below_conduction_bottom_eV": 0.87, "tensile_surface_stress_averaged_over_directions_N_per_m": 0.2, "outer_atoms_move_out_from_slab_middle_A": {"O": -0.04}}, "ground_state": {"method": "r²SCAN", "program": "dft", "energy_above_hull_meV_per_atom": 0, "magnetic_order": "none"}, "notes_on_the_results": {"notes": ["HSE06 changes the step in potential across the face by 0.4 eV, far more than usual, so its band edges are less sure."]}, "run_times": {"this_property": ["The learned potential PET-OMat, first guess at the structure, which DFT may not use (18 atoms): 11 s on 4 vCPUs (AMD EPYC).", "The learned potential PET-OMat, screening and relaxations of candidate slabs, 3 runs (at most 128 atoms): from 1.9 min (1 face) to 14 min (13 faces) on 16 vCPUs (AMD EPYC), summing to 18 min.", "r²SCAN relaxation in a fixed cell, 9 runs (cell with vacuum): from 43 s (36 atoms, 12 k-points, 8 steps) to 2.8 min (108 atoms, 12 k-points, 8 steps) on 16 vCPUs (AMD EPYC), summing to 13 min.", "r²SCAN single point, 4 runs: from 13 s (18 atoms, 48 k-points) to 42 s (36 atoms, 12 k-points, cell with vacuum) on 4 vCPUs (AMD EPYC), summing to 1.8 min.", "r²SCAN single point, 12 runs: from 13 s (36 atoms, 75 k-points) to 2.9 min (72 atoms, 66 k-points, cell with vacuum) on 16 vCPUs (AMD EPYC), summing to 11 min.", "r²SCAN single point with band energies, 4 runs (cell with vacuum): from 57 s (54 atoms, 12 k-points, bands at 22 k-points) to 4.5 min (72 atoms, 66 k-points, bands at 22 k-points) on 16 vCPUs, summing to 11 min.", "r²SCAN single point with band energies, 2 runs (18 atoms, 36 k-points, bands at 1 k-point): 8 s each on 4 vCPUs (AMD EPYC).", "HSE06 single point with band energies (18 atoms, 36 k-points, bands at 4 k-points): 22 s on 16 vCPUs (AMD EPYC).", "HSE06 single point, 4 runs (cell with vacuum): from 46 s (36 atoms, 6 k-points) to 3.8 min (72 atoms, 6 k-points) on 16 vCPUs (AMD EPYC), summing to 9.9 min.", "Together these used 17 vCPU-hours.", "These runs were for 4 cuts of its faces together."]}}